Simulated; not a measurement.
{"formula": "CaPdF5", "space_group": "C2/c", "property": "refractive index and optical absorption", "method": {"name": "r²SCAN by independent particles, moved to HSE06's gap, without excitons, local fields, phonons or spin–orbit coupling", "program": "dft", "known_error": "We have no test on magnets, and in our tests on 54 other crystals with direct gaps over 1.2 eV, it missed the refractive index measured below the gap by 3% on average."}, "notes": ["The onsets share the error of HSE06's gap. In our one test on a magnet of a 4d or 5d metal HSE06's gap was about 2 eV wider than the measured one, and in 44 magnetic insulators of 3d metals it missed by 0.7 eV on average.", "Coordinates of k are in the reciprocal axes of the conventional cell.", "The remaining notes are on the crystal's structure and ground state.", "r²SCAN can choose the wrong magnetic order, or give one to a crystal that really has none."], "caution": "Some of these results are doubtful; see the notes after them.", "structure": {"cell": {"a": 9.207, "b": 6.43, "c": 8.121, "beta": 116.32}, "sites": [["Ca", "4e", 0, 0.4574, 0.25], ["Pd", "4a", 0, 0, 0], ["F", "4e", 0, 0.0973, 0.25], ["F", "8f", 0.0081, 0.3055, -0.028], ["F", "8f", 0.2338, 0.0145, 0.6202]], "relaxed_in": "r²SCAN", "starting_structure": "a calculated one from the Open Quantum Materials Database"}, "values": {"refractive_index_at_long_wavelengths": 1.73, "electronic_permittivity": 3.01, "refractive_index_at_589_nm": 1.84, "refractive_index_at_589_nm_by_polarisation": {"perpendicular to the bc plane": 1.64, "along b": 1.66, "along c": 2.22}, "birefringence_at_long_wavelengths": 0.34, "birefringence_at_589_nm": 0.587, "abbe_number": 6.2, "onset_of_direct_absorption_at_1_per_μm_eV": 3.01, "onset_above_band_gap_eV": 0.25, "onset_of_direct_absorption_at_10_per_μm_eV": 3.23, "direct_absorption_at_589_nm_per_μm": 0, "efficiency_of_an_ideal_solar_cell_0.5_μm_thick_by_direct_absorption_percent": 4.1}, "ground_state": {"method": "r²SCAN", "program": "dft", "energy_above_hull_meV_per_atom": 23, "magnetic_order": "antiferromagnetic"}, "notes_on_the_results": {"notes": ["Every transition is moved up by 1.75 eV, which makes the least direct gap 3.00 eV, as in HSE06. The band gap in HSE06 is 2.76 eV, and without phonons nothing is absorbed between the two.", "The transition across r²SCAN's least direct gap, at a point near k = (0.8, 0, −0.52), is weak: its Kane energy 2|p|²/m is 0.02 eV, as a mean over polarisations. No transition at that point up to 3.0 eV higher has a mean Kane energy of 1 eV.", "Some polarisation reaches 1 per μm at 3.00 eV, and each has done so by 3.56 eV. But they don't all reach it at once until 5.99 eV.", "Up to 10 eV, the mean ε₂, smoothed by 0.1 eV, has peaks of 7.4 at 3.3 eV, 0.45 at 4.9 eV and 4.0 at 7.5 eV.", "The mean indices, the absorption, its onsets and the efficiency are from n and k averaged over the three principal polarisations, whose permittivities are the eigenvalues of the complex tensor. The electronic permittivity is the mean of those eigenvalues in the static limit, and so needn't be the mean index squared.", "Sunlight (AM1.5G) offers 3.5 mA/cm² above the band gap of 2.76 eV, of which a film 500 nm thick on a mirror, with no reflection at its front, absorbs 1.8 by direct transitions. With only the radiative loss of a perfect absorber with that gap, a film's efficiency would be 4.1%. That is as uncertain as the absorption near the edge.", "At photon energies where a polarisation has a negative ε₁ and an ε₂ under 0.05, it reflects light and hardly absorbs it, so its k counts as zero in the absorption, the onsets and the efficiency.", "The shift exceeds the gap that it corrects, so the strength of the absorption near the edge is uncertain. Where that absorption is strong, the index is uncertain too, even at long wavelengths. In a magnet one shift for all transitions is crude, and those within an ion's own shell, which colour many such crystals, are missing.", "The remaining notes are on the crystal's structure and ground state.", "The crystal's relaxation moved far from the starting structure.", "Without a U, the gap in r²SCAN of a compound with moments on an open d shell can be several times too narrow."]}, "run_times": {"this_property": ["HSE06 single point with band energies (14 atoms, 45 k-points, bands at 8 k-points, spin-polarised): 82 s on 16 vCPUs (Intel Xeon).", "r²SCAN single point with independent-particle optics (14 atoms, 189 k-points, 129 bands, k·p interpolation between the k-points, spin-polarised): 94 s on 16 vCPUs (Intel Xeon).", "r²SCAN single point with independent-particle optics (14 atoms, 189 k-points, 1 k-point for the optics, 39 empty bands, spin-polarised): 33 s on 16 vCPUs (AMD EPYC).", "Together these used 56 vCPU-minutes."]}}